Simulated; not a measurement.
{"formula": "Ti3O5", "space_group": "C2/c", "property": "magnetic ground state among collinear orders", "method": {"name": "r²SCAN", "program": "dft", "known_error": "On oxides and halides that come out as metals without a U in our tests, it told rightly whether a magnet has a net moment or is an antiferromagnet in 25 of 44, and gave moments to 32 of 38 that have no magnetic order."}, "notes": ["The moments are spins alone, and a site's is that within a sphere whose radius is about 0.4 of its atom's shortest bond.", "A label such as Ti1 counts that element's sites, in the structure's order.", "The polarisation is averaged over about 0.1 eV.", "Without a U, r²SCAN can turn an insulating oxide or halide with moments into a metal.", "r²SCAN can give a metal moments that are too large, or that the real one lacks, and can choose the wrong order."], "caution": "Some of these results are doubtful; see the notes after them.", "structure": {"cell": {"a": 10.21, "b": 5.041, "c": 7.144, "beta": 111.62}, "sites": [["Ti", "4a", 0, 0, 0], ["Ti", "8f", 0.1307, 0.494, 0.2191], ["O", "4e", 0, 0.1936, 0.25], ["O", "8f", 0.0804, 0.3423, 0.9422], ["O", "8f", 0.1895, 0.1542, 0.6563]], "relaxed_in": "r²SCAN", "starting_structure": "a measured one from the Crystallography Open Database"}, "values": {"magnetic_order": "ferromagnetic", "kind_of_order_is_decided_in_this_method": true, "net_moment_μB_per_formula_unit": 2.0, "magnetisation_T": 0.27, "site_moments_μB": {"Ti1": 0.51, "Ti2": 0.44}, "spin_polarisation_at_fermi_level_percent": 94, "whole_band_gap_of_the_insulating_spin_eV": 3.99, "list_of_orders": [{"order": "parallel spins", "energy_meV_per_magnetic_atom": 0}, {"order": "spins opposed in all of the Ti2–Ti2 pairs at 2.86 Å, none of the Ti1–Ti2 pairs at 2.98 Å, none at 3.03 Å, none of the Ti2–Ti2 pairs at 3.42 Å, none of the Ti1–Ti2 pairs at 3.56 Å, all at 3.74 Å and all at 3.78 Å (0.3 μB on Ti)", "energy_meV_per_magnetic_atom": 7.7}, {"order": "spins opposed in none of the Ti2–Ti2 pairs at 2.86 Å, half of the Ti1–Ti2 pairs at 2.98 Å, half at 3.03 Å, none of the Ti2–Ti2 pairs at 3.42 Å, half of the Ti1–Ti2 pairs at 3.56 Å, half at 3.74 Å and half at 3.78 Å (0.3 μB on Ti)", "energy_meV_per_magnetic_atom": 13.0}]}, "ground_state": {"method": "r²SCAN", "program": "dft", "energy_above_hull_meV_per_atom": 7}, "notes_on_the_results": {"notes": ["By their coarse meshes of k-points, the list's energies can be several meV off.", "This is the lowest state found from 11 collinear starts. The list's distances and energies, per Ti, are from rougher runs with fewer k-points, on the structure relaxed from parallel spins. With the two compared states relaxed and with the full k-points, the best other state lies 5.2 meV per Ti higher. The list leaves out further states, from +21 up.", "It is a half-metal, with its gap in the minority spin. The polarisation's average reaches an edge of that gap, so the polarisation isn't a half-metal's 100% in the other spin, and the crystal may only be near one."]}}